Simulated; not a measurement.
{"capacitor": "A film of wurtzite Zn₀.₆₇Mg₀.₃₃O (0001), 8 cation planes thick, at the polar bulk's lattice, between C-ended TaC(111) electrodes", "model": "It's a periodic stack at 0 K, which starts as one domain with abrupt, coherent interfaces, though the search may move their outermost anions. One slab of the electrode joins the film's top to the next image's bottom, which shorts the capacitor. The cell's area is 27.2 Å², each plane has 3 of the film's cations, and the electrodes are strained onto it. The alloy is one ordered arrangement, with the same composition in every layer, and its rarer cations in zigzag chains of neighbours across the film, so its gap can differ from a random alloy's. Unless a change is named, the film starts stoichiometric, in whole bilayers. Polarisation is counted from the flat, layered form's, so it points to the metal-polar face.", "method": "Plane-wave PAW DFT in VASP 6.6.1 at 520 eV, with 6 irreducible k-points, Gaussian smearing of 0.15 eV and no spin. For each face the learned potential PET-MAD proposed structures, from a basin-hopping search of the registry and the outermost atoms' places, at one orientation of the electrode. Where it found several low ones, they were ranked by three DFT steps each, in a film of 6 cation planes whose middle was held as in the bulk. The whole stack's atoms and its third cell vector were then relaxed in r²SCAN+rVV10, with PET-MAD proposing the steps. Every other method is a single point on that structure. A barrier is the distance from the Fermi level to the film's band edge, extrapolated to its outermost cations along the straight line of the electrostatic potential at its middle's atoms, whose slope is the field. In a polar (001) fluorite that line is fitted with a tail from each face, which falls to 31% a plane, so its field is the one that the middle would have without the faces' distortions. r²SCAN+rVV10's edges are those of a crystal that repeats the film's middle, on a Γ-centred mesh and without spin–orbit coupling. Each other method's edges are those, moved by its difference from r²SCAN+rVV10 in the bulk. r²SCAN+rVV10, PBEsol, LDA and RPBE, whose gaps are too small, are each self-consistent in the whole stack. The values with HSE06's edges keep r²SCAN+rVV10's potential and Fermi level in the stack. The polarisation is the Berry phase of the crystal that repeats the middle, and the displacement field adds the electrons' response to the film's field, by PBEsol's optical permittivity. A layer's offset is null where it lacks a fifth or more of the bulk's anions. A contact is a pair within 1.2 times the sum of its covalent radii, and isn't a bond where anions lie between two metals.", "known_errors": "These ideal interfaces miss our marks against measured ones, which are rough, oxidised and full of defects. Our 52 barriers with HSE06's edges are a mean of 0.6 eV (28%) off, counting three that we couldn't calculate as wholly wrong, and their changes between electrodes 0.47 eV (94%), with 71% of signs right. In GaN the Fermi level always came out too near the valence band, by up to 1.2 eV. In our own tests, HSE06 in the whole stack differed from its edges alone by a mean of 0.15 eV, and by up to 0.7 (25%). An electrode twice as thick moved two stacks' barriers by up to 0.07 eV (3%), and Quantum ESPRESSO matched VASP's PBEsol barriers to a mean of 0.01 eV (under 1%). The barriers' changes on switching also miss our mark. Eight are a mean of 0.7 eV (130%) from measured ones, which is worse than guessing no change. SrRuO₃'s screening length on BaTiO₃ is 2.1 and 3.4 times two measured ones. An electrode twice as thick moved two stacks' changes by 0.05 eV (14 and 10%). Faces of nearly the same energy can have very different barriers, and the search can miss a lower one. Between HfO₂, Hf₀.₅Zr₀.₅O₂ and ZrO₂ on one electrode, beyond the usual shift between those films, 30% of the barriers differed by over 0.25 eV (14% of their mean), and the worst by 2.5 eV, which can reverse the change on switching. So such a difference may come from the face that was found, and not from the film or electrode.", "numerical_checks": "The relaxation took 6 DFT points, and left a largest force of 0.022 eV/Å. A single point with spin ended with no moment over 0.05 µB. A finer k-mesh moves PBEsol's barriers by up to 0.087 eV (5.4% of its gap), and the voltage across the film from 1.700 to 1.600 V (by 6%).", "doubts": ["Some of these results are doubtful; see the notes after them."], "the_film's_bulk": {"lattice": "stress-free", "atoms_in_its_cell": 12, "that_cell's_r²SCAN+rVV10_edges_A": [5.607, 5.609, 5.167], "angles_deg": [90.0, 90.0, 120.0], "gaps_eV": {"r²SCAN+rVV10": 2.15, "PBEsol": 1.62, "LDA": 1.66, "RPBE": 1.83, "HSE06": 3.45}, "the_polar_phase's_r²SCAN+rVV10_polarisation_across_the_film_uC_per_cm2": 82.8, "its_PBEsol_optical_permittivity": 4.1}, "the_electrodes": {"crystal": "rock-salt TaC", "face": "C-ended TaC(111)", "r²SCAN+rVV10_bulk_a_b_c_A": [4.454, 4.454, 4.454], "principal_strains_to_fit_the_film_percent": [2.8, 2.8], "atomic_planes": 7, "atoms_in_its_first_plane": {"C": 3}}, "on_switching": {"about": "The downward state is the upward one inverted. Each polarity has its own lowest interfaces, so these include any change in their bonding or registry, which a real electrode may not follow. The effective screening length is ε₀ times the barrier's change over the displacement field's, and is negative where that bonding outweighs the imperfect screening.", "either_electrode": {"electron_barrier_with_the_polarisation_pointing_away_less_towards_it_eV": {"r²SCAN+rVV10": -1.95, "PBEsol": -1.7, "LDA": -1.68, "RPBE": -1.81, "the_methods_agree_in_sign": "yes", "PBEsol_on_a_finer_k-mesh": -1.6}, "r²SCAN+rVV10_effective_screening_length_A": -0.095}}, "polarised_upwards": {"outcome": "It stays polar, with 106% of the bulk's polarisation across its middle.", "between_the_outermost_cation_planes_A": 18.25, "barriers_at_the_bottom_and_top_eV": {"HSE06's edges on r²SCAN+rVV10's line-up": {"for_electrons": [-0.4, 1.55], "for_holes": [3.83, 1.87]}, "r²SCAN+rVV10": {"for_electrons": [-0.79, 1.16], "for_holes": [2.91, 0.96]}, "PBEsol": {"for_electrons": [-0.98, 0.72], "for_holes": [2.57, 0.87]}, "LDA": {"for_electrons": [-0.97, 0.71], "for_holes": [2.6, 0.92]}, "RPBE": {"for_electrons": [-0.88, 0.93], "for_holes": [2.69, 0.88]}, "PBEsol_on_a_finer_k-mesh": {"for_electrons": [-0.89, 0.71], "for_holes": [2.48, 0.88]}}, "upward_field_in_the_film_MV_per_cm": {"r²SCAN+rVV10": 10.7, "PBEsol": 9.3, "LDA": 9.2, "RPBE": 9.9}, "r²SCAN+rVV10_in_the_middle": {"upward_polarisation_of_its_structure_at_no_field_uC_per_cm2": 87.4, "upward_displacement_field_uC_per_cm2": 91.3, "strain_across_the_film_percent": 0.6}, "r²SCAN+rVV10_cation_planes_from_the_bottom": {"height_A": [0.0, 2.62, 5.22, 7.82, 10.42, 13.02, 15.62, 18.25], "cations'_offset_above_their_layer's_anions_A": [0.52, 0.65, 0.65, 0.65, 0.65, 0.64, 0.65, 0.68], "that_offset_in_the_bulk_A": [0.61, 0.61, 0.61, 0.61, 0.61, 0.61, 0.61, 0.61], "states_at_the_Fermi_level_per_eV_and_cation": [0.013, 0.001, 0.00013, 1.6e-05, 6.8e-06, 4.3e-05, 0.00039, 0.011], "cations'_mean_Bader_charge_e": [1.44, 1.4, 1.41, 1.41, 1.41, 1.41, 1.41, 1.36]}, "r²SCAN+rVV10_interfaces": {"bottom": {"outermost_cations_to_the_electrode's_first_plane_A": 2.03, "that_plane's_buckling_A": 0.0, "outermost_non-metals'_heights_beyond_those_cations_A": {"O": [0.51, 0.52, 0.52]}, "contacts_from_the_film_to_the_electrode": [{"pair": "O–C", "per_nm2": 11.0, "shortest_and_mean_A": [1.51, 1.51]}, {"pair": "Mg–C", "per_nm2": 7.3, "shortest_and_mean_A": [2.6, 2.6]}, {"pair": "Mg–Ta", "per_nm2": 11.0, "shortest_and_mean_A": [3.54, 3.56]}], "Bader_charge_of_the_electrode's_nearer_half_e_per_nm2": 2.11, "outermost_non-metals'_mean_Bader_charges_e": {"O": -1.25}, "search": "PET-MAD relaxed 192 structures, and DFT tried 4. In J/m² over the chosen one they had 0.00, 0.29, 0.29, 0.09 in r²SCAN+rVV10, roughly, and 0.00, 0.05, 0.21, 0.22 on PET-MAD."}, "top": {"outermost_cations_to_the_electrode's_first_plane_A": 2.09, "that_plane's_buckling_A": 0.03, "outermost_non-metals'_heights_beyond_those_cations_A": {"O": [-0.69, -0.68, -0.68]}, "contacts_from_the_film_to_the_electrode": [{"pair": "Zn–C", "per_nm2": 7.3, "shortest_and_mean_A": [2.04, 2.04]}, {"pair": "Mg–C", "per_nm2": 3.7, "shortest_and_mean_A": [2.18, 2.18]}, {"pair": "Zn–Ta", "per_nm2": 14.7, "shortest_and_mean_A": [3.49, 3.49]}, {"pair": "Mg–Ta", "per_nm2": 11.0, "shortest_and_mean_A": [3.58, 3.6]}], "Bader_charge_of_the_electrode's_nearer_half_e_per_nm2": -3.78, "outermost_non-metals'_mean_Bader_charges_e": {"O": -1.4}, "search": "Of 192 structures relaxed on PET-MAD, no other was distinct and low enough to try in DFT."}}, "r²SCAN+rVV10_structure": {"formula": "O24Mg8Zn16C12Ta9", "cell_A": [[5.607, 0.0, 0.0], [-2.804, 4.858, 0.0], [2.859, 1.531, 29.703]], "atoms_x_y_z_A": "C 0.02 3.24 -4.49; C 2.83 1.62 -4.49; C -2.78 4.86 -4.48; Ta 0.95 1.63 -3.24; Ta -1.85 3.25 -3.24; Ta 3.75 0.02 -3.24; C 1.90 3.23 -2.03; C -0.91 1.61 -2.03; C -0.91 4.85 -2.02; O -0.94 1.67 -0.52; O 1.87 3.18 -0.52; O -0.85 4.85 -0.51; Mg -2.78 4.85 -0.22; Zn 0.03 3.23 0.11; Zn 2.84 1.62 0.11; O -2.76 4.85 1.83; O 0.02 3.24 2.04; O 2.82 1.60 2.04; Zn -0.88 1.57 2.61; Zn 1.92 3.28 2.61; Mg -0.95 4.85 2.63; O 4.69 1.59 4.57; O 1.89 3.25 4.57; O -0.96 4.84 4.58; Zn 0.00 3.22 5.20; Zn 2.81 1.61 5.20; Mg 2.80 4.84 5.25; O 0.02 3.22 7.16; O 2.82 1.59 7.16; O -2.77 4.84 7.19; Mg -0.90 4.84 7.81; Zn -0.91 1.60 7.82; Zn 1.89 3.21 7.82; O -0.93 4.84 9.76; O 4.69 1.59 9.78; O 1.88 3.22 9.78; Mg 2.81 4.84 10.42; Zn 0.01 3.22 10.42; Zn 2.81 1.59 10.42; O -2.76 4.84 12.37; O 0.02 3.23 12.37; O 2.82 1.59 12.37; Zn -0.91 1.60 13.01; Zn 1.89 3.22 13.01; Mg -0.91 4.84 13.03; O 4.69 1.59 14.96; O 1.88 3.22 14.96; O -0.93 4.83 14.99; Mg 2.80 4.83 15.61; Zn 0.01 3.20 15.62; Zn 2.82 1.60 15.62; O 2.82 4.82 17.56; O 0.03 3.20 17.58; O 2.84 1.60 17.58; Mg -0.91 4.82 18.18; Zn -0.90 1.58 18.29; Zn 1.90 3.22 18.29; C 1.94 3.16 20.33; C -0.87 1.54 20.33; C -0.87 4.78 20.36; Ta 2.87 1.54 21.26; Ta -2.73 4.78 21.26; Ta 0.07 3.16 21.26; C -1.80 3.16 22.72; C 1.01 4.78 22.72; C 1.01 1.54 22.72; Ta -0.85 1.52 23.95; Ta 1.96 3.13 23.95; Ta -0.85 4.76 23.95"}}, "notes_on_the_results": {"doubts": ["In this stack, in r²SCAN+rVV10 a band edge at a face is within 0.3 eV of the Fermi level or past it, so carriers may spill into the film and screen it more than they would with the true gap."]}, "run_times": ["r²SCAN+rVV10 relaxation of the film's bulk crystal in VASP (12 atoms): 1,563 s on 32 vCPUs (AMD EPYC).", "r²SCAN+rVV10, PBEsol, LDA, RPBE, TASK band edges of the film's bulk crystal in VASP (12 atoms): 233 s on 32 vCPUs (AMD EPYC).", "HSE06 band edges of the film's bulk crystal in VASP (12 atoms): 1,247 s on 32 vCPUs (AMD EPYC).", "r²SCAN+rVV10 Berry phases and PBEsol optical permittivity of the film's bulk crystal in VASP (12 atoms): 594 s on 32 vCPUs (AMD EPYC).", "r²SCAN+rVV10 relaxation of an electrode's bulk crystal in VASP (8 atoms): 668 s on 16 vCPUs (AMD EPYC).", "search for an interface's structure with the learned potential PET-MAD, 2 runs (45 atoms): 219 s each on 32 vCPUs (AMD EPYC).", "first relaxation of a capacitor with the learned potential PET-MAD, 5 runs (57 to 69 atoms): 12 to 20 s each on 8 vCPUs (AMD EPYC, Intel Xeon).", "r²SCAN+rVV10 relaxation of a capacitor in VASP, with steps from PET-MAD, 5 runs (57 to 69 atoms): 1,329 to 2,855 s each on 32 vCPUs (AMD EPYC, Intel Xeon).", "r²SCAN+rVV10 single point of a capacitor in VASP, with Bader charges by critic2 (69 atoms): 712 s on 32 vCPUs (AMD EPYC).", "PBEsol, LDA, RPBE single points of a capacitor in VASP (69 atoms): 832 s on 32 vCPUs (AMD EPYC).", "PBEsol single point of a capacitor in VASP (69 atoms): 516 s on 32 vCPUs (Intel Xeon).", "r²SCAN+rVV10 single point of a capacitor with spin in VASP (69 atoms): 1,468 s on 32 vCPUs (AMD EPYC).", "r²SCAN+rVV10 band edges and Berry phase of a crystal that repeats the film's middle in VASP (12 atoms): 93 s on 32 vCPUs (AMD EPYC)."]}